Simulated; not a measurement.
{"formula": "C6H14N8O10S", "space_group": "C2/c", "property": "refractive index and optical absorption", "method": {"name": "r²SCAN+rVV10 by independent particles, moved to HSE06's gap, without excitons, local fields, phonons or spin–orbit coupling", "program": "dft", "known_error": "In our tests on three crystals of molecules or rare-gas atoms the refractive index was 6 to 9% too high, partly because their relaxed cells are denser than the measured ones."}, "notes": ["Local fields, which are strong in a molecule or a molecular ion, would lower the index most along its bonds, and can halve the birefringence, though they hardly changed a carbonate's.", "The onsets rest on HSE06's gap, which is too narrow in such crystals, and leave out excitons, which lower a real edge and so take back much of that error, or reverse it. In our two tests, that gap lay 0.3 and 0.4 eV above the measured edge of absorption.", "Coordinates of k are in the reciprocal axes of the conventional cell.", "The remaining notes are on the crystal's structure and ground state.", "In a crystal of molecules, the gap in r²SCAN+rVV10 was typically 35 to 45% narrower than by G₀W₀ in our tests."], "structure": {"cell": {"a": 18.433, "b": 5.848, "c": 13.315, "beta": 109.28}, "sites": [["C", "8f", 0.096, 0.0425, 0.0318], ["C", "8f", 0.1461, 0.2342, 0.4681], ["C", "8f", 0.171, 0.3678, 0.3913], ["H", "8f", 0.0439, 0.3409, 0.9768], ["H", "8f", 0.0539, 0.2843, 0.1102], ["H", "8f", 0.0955, 0.0599, 0.8702], ["H", "8f", 0.1131, 0.1415, 0.6767], ["H", "8f", 0.2236, 0.3433, 0.8805], ["H", "8f", 0.219, 0.4524, 0.1325], ["H", "8f", 0.2206, 0.2955, 0.2259], ["O", "8f", 0.0122, 0.4929, 0.8461], ["O", "8f", 0.0685, 0.203, 0.7654], ["O", "8f", 0.1586, 0.2958, 0.301], ["O", "8f", 0.2063, 0.4448, 0.9329], ["O", "8f", 0.2493, 0.3308, 0.1778], ["N", "8f", 0.0594, 0.2314, 0.0403], ["N", "8f", 0.1107, 0.0277, 0.444], ["N", "8f", 0.1244, 0.12, 0.6059], ["N", "8f", 0.1551, 0.2951, 0.5658], ["S", "4e", 0, 0.6469, 0.25]], "relaxed_in": "r²SCAN+rVV10", "starting_structure": "a measured one from the Crystallography Open Database"}, "values": {"refractive_index_at_long_wavelengths": 1.68, "electronic_permittivity": 2.82, "refractive_index_at_589_nm": 1.71, "refractive_index_at_589_nm_by_polarisation": {"nearly perpendicular to the bc plane": 1.57, "along b": 1.71, "at 4° from c": 1.83}, "birefringence_at_long_wavelengths": 0.236, "birefringence_at_589_nm": 0.262, "abbe_number": 33, "onset_of_direct_absorption_at_1_per_μm_eV": 4.52, "onset_above_band_gap_eV": 0.14, "onset_of_direct_absorption_at_10_per_μm_eV": 4.53, "direct_absorption_at_589_nm_per_μm": 0, "efficiency_of_an_ideal_solar_cell_0.5_μm_thick_by_direct_absorption_percent": 0.0}, "ground_state": {"method": "r²SCAN+rVV10", "program": "dft", "energy_above_hull_meV_per_atom": 111, "magnetic_order": "none"}, "notes_on_the_results": {"notes": ["Every transition is moved up by 0.98 eV, which makes the least direct gap 4.52 eV, as in HSE06. The band gap in HSE06 is 4.38 eV, and without phonons nothing is absorbed between the two.", "The transition across r²SCAN+rVV10's least direct gap, at the zone-boundary point k = (1, 0, 0), is weak: its Kane energy 2|p|²/m is 0.55 eV, as a mean over polarisations. Several states lie at each end, and the Kane energy is summed over those at one end. The first transition at that point whose mean Kane energy is 1 eV or more lies 1.93 eV higher. But absorption is strong just above that gap, so the transition across the least direct gap doesn't describe the edge.", "The polarisations' onsets lie close together: their spread, from where one reaches 1 per μm to where all do, is 0.04 eV.", "Up to 12 eV, the mean ε₂, smoothed by 0.1 eV, has 6 peaks, of which the lowest in energy and the most prominent are 1.7 at 4.6 eV, 2.9 at 6.7 eV, 1.2 at 9.2 eV and 2.2 at 10.5 eV."]}, "run_times": {"this_property": ["HSE06 single point with band energies (78 atoms, 12 k-points, bands at 4 k-points): 24 s on 32 vCPUs (AMD EPYC).", "r²SCAN+rVV10 single point with independent-particle optics (78 atoms, 30 k-points, 318 bands, k·p interpolation between the k-points): 45 s on 16 vCPUs (Intel Xeon).", "r²SCAN+rVV10 single point with independent-particle optics (78 atoms, 30 k-points, 1 k-point for the optics, 113 empty bands): 43 s on 16 vCPUs (Intel Xeon).", "Together these used 36 vCPU-minutes."]}}